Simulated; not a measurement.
{"formula": "Ti4SiC2", "space_group": "Cmcm", "property": "vacancy", "of": {"defect": "Si vacancy", "charge": 0}, "method": {"name": "r²SCAN supercell, relaxed in a fixed cell", "program": "dft", "known_error": "In 25 pure metals the vacancy's energy was 0.3 eV from the measured one on average and up to 1.1 eV off; no alloy or metallic compound was checked, and of magnetic compounds only two oxides, whose O vacancies were 0.3 and 0.9 eV too high."}, "notes": ["It is in a supercell of 70 atoms that repeats every 9.4 Å.", "In the compound the chemical potential of Si is at most its element's, and wherever it is lower, the vacancy costs less by as much."], "structure": {"cell": {"a": 3.14, "b": 10.388, "c": 10.898}, "sites": [["Ti", "4a", 0, 0, 0], ["Ti", "4c", 0, 0.4197, 0.25], ["Ti", "8f", 0, 0.2623, 0.6062], ["Si", "4c", 0, 0.1097, 0.25], ["C", "8f", 0, 0.365, 0.0606]], "relaxed_in": "r²SCAN", "starting_structure": "a calculated one from the Alexandria database"}, "values": {"formation_energy_with_its_atom_put_in_its_element_eV": 2.67, "the_same_with_no_atom_moved_eV": 3.05, "element_as": "Si (space group Fd-3m)", "change_of_net_moment_muB": 0.0}, "ground_state": {"method": "r²SCAN", "program": "dft", "energy_above_hull_meV_per_atom": 47, "magnetic_order": "none"}, "notes_on_the_results": {"notes": ["Relaxing moves the nearest atoms: 8 Ti by between 0.14 Å inwards and 0.14 Å outwards.", "A learned potential (PET-OMat) gave DFT its first guess, and found no other low minimum by pushing the atoms around this vacancy."]}, "run_times": {"this_property": ["The learned potential PET-OMat, relaxations of a supercell with a vacancy (69 atoms, 1 defect position): 36 s on 16 vCPUs (AMD EPYC).", "r²SCAN relaxation in a fixed cell, 2 runs (16 k-points, 4 steps): 26 s (70 atoms) and 33 s (69 atoms) on 16 vCPUs.", "r²SCAN single point, 5 runs: from 14 s (14 atoms, 900 k-points) to 1.9 min (69 atoms, 180 k-points) on 16 vCPUs (AMD EPYC), summing to 4.9 min.", "r²SCAN single point (14 atoms, 80 k-points): 7 s on 4 vCPUs (AMD EPYC).", "Together these used 1.7 vCPU-hours.", "Its runs, timed or not, include those on the perfect crystal, but not any shared ones behind its element's energy."]}}